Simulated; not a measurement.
{"material": "amorphous SiO₂/largely crystalline HfO₂ with an oxide layer of 50% Dy and 50% Ti", "family": "dipole layers between amorphous silica and largely crystalline hafnia", "design": {"dopant": "Dy", "codopant": "Ti", "share": 50}, "added_cations_1e14_per_cm2": {"Dy": 3.63, "Ti": 3.63}, "method": "Learned potentials made this structure. NEP89 quenched the two films, and PET-MAD relaxed them, and then, with every mass set to 25 u, melted the middle of the stack at 5000 K, held it at 3200 K for 4.5 ps, cooled it to 1400 K in 9 ps and then to 100 K, and relaxed it. r²SCAN in our DFT code at 500 eV (PAW, Γ point, dipole correction) then relaxed it for up to 12 steps, towards 0.12 eV/Å. Atoms tagged 0 stayed where the potentials put them, and those tagged 2 moved as one body. The undoped stacks' and crystalline oxides' values were calculated beforehand in our DFT code, with the same PAW files. A threshold shift is the vacuum step of a blank, which is the same stack with a layer of HfO₂, less this stack's. The learned potential is poor for open 4f shells, so it melted Y in place of Dy, and only the DFT relaxation tells the two apart. There Dy is trivalent, with its 4f electrons held in the core, so their levels are left out of the gap.", "check_against_measurements": "This method missed its check: for six elements, differences between mean shifts were 0.32 V off, where 0.25 was allowed and predicting no change gives 0.44. That supports a large change's direction, and not its size. The other quantities are unchecked. Measured with Dy alone, in other stacks: about −0.25 V from a 1 nm cap, of which an unknown share reached the interface (Van Elshocht et al., Journal of Vacuum Science and Technology B 27, 209, 2009). Measured with Ti alone, in other stacks: about +0.25 V for 1 nm of its oxide (Maeng et al., Applied Physics Letters 96, 082905, 2010).", "limits": "There is no silicon channel, gate metal or fixed charge, and the layer was put at the interface by hand. The potentials have no explicit long-range electrostatics. PET-MAD's energies favour large dipoles more than r²SCAN's do, so it probably exaggerates differences between layers. The slab's free faces can set its gap. The melt's height is fixed by an assumed volume for each oxide, which the added thickness mostly repeats.", "note": "This is one small glass. Its step scatters from glass to glass by 0.6 to 1.2 V, depending on the layer, so only the mean of many is a prediction. A state's shares are as our DFT code divides it among the atoms, and another division would give other shares.", "caution": "Some of these results are doubtful; see the notes after them.", "zero_of_the_shifts": "The blank only adds HfO₂ to HfO₂, which should shift nothing, yet its vacuum step lies 0.26 ± 0.05 V from that of the stack with no layer, for an unknown cause. So the zero of these shifts is unsure by about that much, and those from the blank were mostly more negative than the measured ones. This layer's mean shift is negative from the blank and positive from the stack with no layer, so the calculation doesn't show which way it moves a threshold.", "threshold_shift_of_all_cells_V": {"mean": -0.219, "standard_error": 0.068, "cells": 127, "mean_from_the_stack_with_no_layer": 0.053}, "r2SCAN": {"vacuum_step_hafnia_less_silica_eV": -0.163, "slab_gap_eV": 3.129, "highest_filled_state_shares": {"O": 0.96, "Si": 0.0, "Hf": 0.04, "Dy": 0.0, "Ti": 0.0}, "lowest_empty_state_shares": {"O": 0.2, "Si": 0.01, "Hf": 0.02, "Dy": 0.01, "Ti": 0.77}, "threshold_shift_V": -0.844, "largest_force_left_eV_per_angstrom": 0.07, "dopants": {"Dy": {"effective_coordination_number": 6.14, "oxygen_bond_angstrom": 2.337, "share_of_its_oxygens_on_Si": 0.38, "share_of_its_oxygens_on_Hf": 0.52}, "Ti": {"effective_coordination_number": 3.95, "oxygen_bond_angstrom": 1.843, "share_of_its_oxygens_on_Si": 0.27, "share_of_its_oxygens_on_Hf": 0.47}}, "Si_O_Si_bridges": 43, "oxygens_on_one_Si": 10, "O_O_bonds": 0}, "structure_from_the_learned_potentials": {"cell_angstrom": [10.5, 10.5, 29.0], "elements": "O Si O Si O O O O O O Si O Si O O O O Si O Si O O O Si O O Si O O O O Si Si Si O O Si O Si O O O O O O O Si Si Si O Si O Si Si O Si O O O O Si O Si Si O O O O O O Si O O Hf O O Hf Hf Hf Hf O Hf O O Hf O Hf Hf Hf Hf O Hf O O O Hf O O Hf Hf O O O O O O O O O O O Hf Hf O O O O O Hf O Hf Hf O Hf Hf O O O Hf O O O O O O O Hf O O O O O O O O O O Dy O O Ti O O O O Dy Ti O Dy O Ti Dy O O O Ti", "tags": "0111001110100100101001000110011000001110001100011101000001111011111110112112122221121222211112211221122221221212112122212112111222211211111212111111111111111111111111", "positions_angstrom": [[3.092, 1.121, 7.617], [9.192, 8.662, 11.537], [5.249, 5.238, 9.898], [6.161, 8.773, 10.964], [2.183, 6.984, 5.826], [3.866, 6.94, 7.866], [1.753, 2.098, 9.792], [9.745, 8.12, 10.072], [2.848, 0.682, 11.8], [9.058, 6.115, 8.535], [3.291, 9.915, 10.82], [5.565, 9.463, 7.459], [1.804, 0.98, 8.582], [0.145, 5.732, 10.482], [3.583, 2.873, 5.803], [0.832, 9.074, 6.464], [9.874, 2.1, 12.288], [8.568, 6.41, 7.025], [2.378, 10.143, 9.477], [7.041, 9.083, 8.02], [3.903, 4.361, 8.1], [3.109, 6.328, 10.292], [1.005, 6.893, 8.137], [4.42, 4.039, 6.586], [9.868, 6.897, 6.135], [5.341, 7.436, 11.413], [8.782, 1.052, 11.739], [9.535, 0.22, 5.456], [8.294, 2.97, 8.086], [1.804, 2.952, 12.414], [4.954, 9.894, 10.786], [8.001, 0.454, 5.989], [0.483, 0.132, 6.191], [3.167, 1.306, 6.012], [6.786, 10.088, 5.251], [8.024, 4.979, 6.402], [5.387, 3.897, 10.851], [8.399, 6.003, 12.04], [9.43, 5.02, 11.305], [7.524, 7.674, 7.266], [7.779, 2.079, 5.81], [0.487, 0.898, 7.638], [6.923, 8.771, 9.552], [5.615, 5.602, 15.447], [7.997, 10.326, 7.518], [5.934, 3.531, 6.792], [3.774, 6.914, 6.222], [7.924, 2.778, 9.644], [2.606, 2.242, 11.207], [2.797, 7.464, 17.66], [7.532, 3.424, 6.734], [6.365, 2.927, 9.978], [3.947, 5.738, 8.973], [5.308, 9.598, 5.862], [4.627, 8.132, 5.51], [0.841, 7.464, 6.614], [4.285, 0.281, 5.444], [8.429, 1.35, 10.176], [5.808, 0.241, 15.404], [7.541, 8.689, 11.872], [0.344, 3.056, 13.101], [4.343, 5.45, 5.758], [10.316, 6.79, 9.302], [6.253, 9.164, 15.335], [8.774, 3.869, 10.472], [5.939, 4.223, 12.338], [3.97, 3.046, 10.953], [2.894, 8.549, 11.619], [10.309, 8.59, 19.691], [1.712, 0.873, 5.379], [3.698, 7.087, 11.659], [5.159, 2.673, 16.292], [3.717, 3.201, 21.742], [9.228, 6.776, 19.675], [0.34, 6.415, 18.378], [8.918, 8.447, 23.697], [6.564, 8.096, 18.368], [10.214, 3.196, 23.325], [2.303, 8.449, 22.224], [4.966, 3.197, 23.326], [6.438, 10.197, 21.935], [3.62, 1.412, 16.706], [8.454, 6.388, 14.746], [8.967, 6.696, 21.739], [8.991, 10.202, 19.603], [8.917, 1.449, 23.697], [10.214, 6.696, 23.325], [10.216, 10.196, 23.326], [7.552, 1.446, 22.221], [9.65, 6.421, 16.455], [2.401, 10.363, 17.93], [1.621, 4.688, 18.089], [9.253, 2.308, 17.738], [8.966, 10.195, 21.74], [3.669, 8.449, 23.7], [5.482, 4.615, 17.15], [7.947, 3.632, 15.234], [3.668, 4.953, 23.701], [2.302, 4.95, 22.225], [3.721, 6.868, 19.403], [3.49, 4.963, 17.191], [0.859, 4.947, 23.747], [3.668, 1.45, 23.699], [8.918, 4.948, 23.698], [1.189, 6.698, 21.936], [2.528, 5.292, 19.823], [8.968, 3.197, 21.738], [6.111, 8.446, 23.745], [0.258, 2.824, 14.668], [6.44, 3.196, 21.936], [10.28, 4.581, 12.699], [4.966, 10.196, 23.326], [0.975, 1.545, 18.723], [5.022, 8.628, 19.556], [6.11, 1.446, 23.748], [8.319, 5.008, 20.083], [1.189, 3.197, 21.938], [1.189, 10.199, 21.937], [7.553, 4.946, 22.221], [7.607, 1.413, 19.948], [2.301, 1.448, 22.225], [1.149, 8.621, 18.146], [2.474, 8.526, 20.002], [7.552, 8.447, 22.222], [3.698, 10.23, 19.612], [0.441, 3.533, 19.219], [4.809, 0.784, 18.287], [3.717, 10.198, 21.741], [4.965, 6.696, 23.325], [6.438, 6.696, 21.934], [3.718, 6.7, 21.741], [6.919, 3.566, 18.224], [9.647, 10.195, 11.641], [0.86, 8.447, 23.749], [10.09, 1.329, 20.108], [2.421, 1.273, 20.099], [8.819, 3.113, 19.565], [2.198, 2.63, 17.42], [8.422, 1.16, 15.719], [0.86, 1.446, 23.749], [7.695, 9.879, 18.014], [6.11, 4.946, 23.747], [8.181, 6.836, 17.895], [5.635, 8.186, 14.201], [0.171, 10.299, 14.837], [7.8, 8.321, 20.091], [0.537, 6.34, 14.876], [3.855, 7.08, 15.446], [2.524, 8.716, 14.773], [3.753, 6.413, 13.108], [9.852, 6.392, 13.591], [2.848, 0.894, 14.962], [10.346, 10.445, 17.887], [10.326, 4.531, 16.744], [5.549, 8.453, 16.66], [6.694, 2.024, 14.363], [9.405, 3.003, 15.976], [10.329, 8.309, 16.621], [6.837, 1.454, 17.66], [5.478, 6.261, 18.527], [9.334, 10.024, 16.054], [6.413, 6.173, 13.379], [7.9, 9.068, 15.395], [10.05, 7.977, 12.726], [7.484, 1.1, 12.662], [1.862, 10.146, 14.146]]}, "structure_after_r2SCAN": {"cell_angstrom": [10.5, 10.5, 29.0], "elements": "O Si O Si O O O O O O Si O Si O O O O Si O Si O O O Si O O Si O O O O Si Si Si O O Si O Si O O O O O O O Si Si Si O Si O Si Si O Si O O O O Si O Si Si O O O O O O Si O O Hf O O Hf Hf Hf Hf O Hf O O Hf O Hf Hf Hf Hf O Hf O O O Hf O O Hf Hf O O O O O O O O O O O Hf Hf O O O O O Hf O Hf Hf O Hf Hf O O O Hf O O O O O O O Hf O O O O O O O O O O Dy O O Ti O O O O Dy Ti O Dy O Ti Dy O O O Ti", "tags": "0111001110100100101001000110011000001110001100011101000001111011111110112112122221121222211112211221122221221212112122212112111222211211111212111111111111111111111111", "positions_angstrom": [[3.092, 1.121, 7.617], [9.175, 8.66, 11.438], [5.268, 5.248, 9.874], [6.132, 8.816, 10.963], [2.183, 6.984, 5.826], [3.866, 6.94, 7.866], [1.753, 2.137, 9.744], [9.724, 8.153, 9.962], [2.793, 0.727, 11.748], [9.058, 6.115, 8.535], [3.28, 9.955, 10.792], [5.565, 9.463, 7.459], [1.804, 0.98, 8.582], [0.17, 5.724, 10.417], [3.583, 2.873, 5.803], [0.832, 9.074, 6.464], [10.058, 2.056, 12.1], [8.568, 6.41, 7.025], [2.361, 10.155, 9.452], [7.041, 9.083, 8.02], [3.903, 4.361, 8.1], [3.074, 6.294, 10.251], [1.005, 6.893, 8.137], [4.42, 4.039, 6.586], [9.868, 6.897, 6.135], [5.287, 7.455, 11.266], [8.848, 1.086, 11.641], [9.535, 0.22, 5.456], [8.294, 2.97, 8.086], [1.853, 3.096, 12.329], [4.938, 9.956, 10.794], [8.001, 0.454, 5.989], [0.483, 0.132, 6.191], [3.167, 1.306, 6.012], [6.786, 10.088, 5.251], [8.024, 4.979, 6.402], [5.394, 3.894, 10.804], [8.409, 6.102, 11.839], [9.41, 5.044, 11.198], [7.524, 7.674, 7.266], [7.779, 2.079, 5.81], [0.487, 0.898, 7.638], [6.914, 8.839, 9.558], [5.653, 5.954, 15.21], [7.997, 10.326, 7.518], [5.934, 3.531, 6.792], [3.774, 6.914, 6.222], [7.921, 2.752, 9.622], [2.599, 2.293, 11.152], [2.627, 7.735, 17.291], [7.532, 3.424, 6.734], [6.362, 2.904, 9.946], [3.947, 5.738, 8.973], [5.308, 9.598, 5.862], [4.627, 8.132, 5.51], [0.841, 7.464, 6.614], [4.285, 0.281, 5.444], [8.484, 1.332, 10.07], [5.564, 0.553, 14.95], [7.532, 8.645, 11.847], [0.366, 3.111, 12.969], [4.343, 5.45, 5.758], [10.319, 6.803, 9.274], [6.04, 9.488, 14.897], [8.746, 3.847, 10.454], [5.933, 4.201, 12.303], [3.99, 3.035, 10.88], [2.86, 8.568, 11.505], [10.17, 8.93, 19.278], [1.712, 0.873, 5.379], [3.654, 7.121, 11.573], [5.064, 2.994, 15.921], [3.562, 3.56, 21.302], [9.078, 7.141, 19.284], [0.19, 6.727, 18.006], [8.763, 8.806, 23.256], [6.407, 8.434, 17.946], [10.06, 3.555, 22.885], [2.148, 8.808, 21.784], [4.812, 3.556, 22.886], [6.283, 10.556, 21.494], [3.512, 1.71, 16.297], [8.449, 6.673, 14.436], [8.812, 7.055, 21.299], [8.887, 10.566, 19.18], [8.762, 1.808, 23.256], [10.06, 7.055, 22.884], [10.061, 10.555, 22.885], [7.397, 1.806, 21.781], [9.497, 6.73, 16.183], [2.308, 10.679, 17.485], [1.512, 5.023, 17.655], [9.141, 2.568, 17.369], [8.812, 10.555, 21.299], [3.514, 8.809, 23.26], [5.374, 4.915, 16.815], [7.864, 3.955, 14.722], [3.513, 5.312, 23.261], [2.147, 5.309, 21.785], [3.578, 7.228, 19.041], [3.374, 5.311, 16.665], [0.704, 5.306, 23.307], [3.513, 1.809, 23.259], [8.763, 5.307, 23.257], [1.035, 7.058, 21.496], [2.42, 5.603, 19.373], [8.813, 3.556, 21.298], [5.956, 8.805, 23.305], [0.213, 2.926, 14.531], [6.285, 3.555, 21.496], [10.228, 4.598, 12.592], [4.811, 10.555, 22.886], [0.838, 1.905, 18.286], [4.877, 8.974, 19.129], [5.956, 1.806, 23.307], [8.18, 5.363, 19.658], [1.034, 3.556, 21.497], [1.034, 10.558, 21.496], [7.398, 5.306, 21.781], [7.481, 1.746, 19.509], [2.147, 1.807, 21.785], [1.011, 8.966, 17.739], [2.323, 8.882, 19.578], [7.397, 8.806, 21.782], [3.558, 10.582, 19.185], [0.317, 3.88, 18.778], [4.701, 1.119, 17.89], [3.562, 10.557, 21.301], [4.811, 7.055, 22.885], [6.283, 7.055, 21.494], [3.563, 7.059, 21.301], [6.871, 3.898, 17.804], [9.617, 10.186, 11.56], [0.705, 8.806, 23.309], [9.982, 1.685, 19.706], [2.282, 1.614, 19.66], [8.704, 3.471, 19.148], [2.145, 2.979, 17.038], [8.202, 1.488, 15.393], [0.705, 1.805, 23.309], [7.632, 10.185, 17.536], [5.956, 5.305, 23.307], [8.002, 7.155, 17.516], [5.499, 8.444, 13.781], [-0.034, 10.54, 14.508], [7.646, 8.686, 19.654], [0.561, 6.54, 14.723], [3.704, 7.282, 15.193], [2.356, 8.952, 14.557], [3.671, 6.459, 13.01], [9.935, 6.469, 13.406], [2.618, 1.153, 14.626], [10.251, 10.777, 17.499], [10.101, 4.809, 16.4], [5.378, 8.778, 16.248], [6.517, 2.408, 13.951], [9.233, 3.28, 15.633], [10.122, 8.628, 16.28], [6.716, 1.77, 17.274], [5.313, 6.598, 18.146], [9.084, 10.321, 15.718], [6.469, 6.374, 13.224], [7.69, 9.397, 14.969], [10.181, 8.014, 12.526], [7.538, 1.258, 12.507], [1.666, 10.35, 13.877]]}, "notes_on_the_results": {"known_limit": "Where our DFT code holds a lanthanide's 4f shell in the core, it uses pslibrary's PAW files with an added f projector. That projector was set by agreement with VASP, so a repeat in VASP isn't wholly independent. "}, "run_times": ["melt and quench of 2 cells with the learned potential PET-MAD, 64 runs (166 atoms): 2,446 to 5,198 s each on 4 vCPUs (AMD EPYC, Intel Xeon).", "r²SCAN relaxation in our DFT code, 127 runs (166 atoms): 114 to 1,018 s each on 16 vCPUs (AMD EPYC, Intel Xeon).", "HSE06 single point in our DFT code, 4 runs (166 atoms): 541 to 1,932 s each on 16 vCPUs (AMD EPYC, Intel Xeon)."]}